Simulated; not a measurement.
{"step": "MoCp(CO)2(NO)* → Mo(CO)2(NO)* + (Cp)*", "covered_by": "O*, 20 in the cell, or 11.4 a nm²", "abbreviations": {"Cp": "cyclopentadienyl, C5H5"}, "face": "Mo(110)", "about": "Part of a network of reactions for the thermal atomic layer deposition of Mo on itself. The slab was cut from the crystal at rev-vdW-DF2's lattice (a = 3.149 Å), and is 6.7 Å thick, with its lowest 50% of atoms held. In rev-vdW-DF2's tests of this slab with Cl, CO and an adatom, a finer k-mesh than the energies' moved an energy of adsorption by up to 0.03 eV (1.5%), a wider cell (where the site was the same) by 0.02 eV (0.8%), and more held layers by 0.02 eV (0.9%), where the percentages are of those energies' mean size. ", "method": "Plane-wave PAW DFT in our DFT code. rev-vdW-DF2 made the structures and vibrations, from starts that learned potentials proposed, and r²SCAN+rVV10, optB88-vdW and RPBE are single points on those structures. optB88-vdW is close kin to rev-vdW-DF2, so their agreement shows little. RPBE has no dispersion, so it binds large fragments too weakly, to the slab and to each other. A star marks what is adsorbed. Energies are electronic, with no zero-point energy unless they say so. PET-MAD ran with D3 dispersion. The slab is Mo100, with its lowest 50 atoms held, in a cell of 1.75 nm² by 25 Å, with a dipole correction. Its k-mesh is 2×2 shifted for structures and 3×3 for energies, which are extrapolated from a Gaussian smearing of 0.2 eV. Each energy had a search for lower electronic states. rev-vdW-DF2's also tested for a magnet, and the other methods have spin only where it found one. In a bond or a structure the slab's atoms are marked (s) and the layer's (l), and z is from the slab's highest atom under the layer alone. Atoms count as bonded within 1.22 times the sum of their covalent radii plus 0.1 Å, and hollows of different stacking aren't told apart. Wavenumbers are with the slab held still, so by the reduced mass the stretch of a bond to one of its atoms is too low, by up to about half where that atom is much the lighter. The layer is held still too, so the stretch of a heavy atom's bond to one of its light atoms can be several times too low. The layer's copies are spectators, and whatever the equation names is added to them. Every structure has that same count, which stay whole on the slab but are arranged anew, and its energy is taken against the layer alone, as its own search arranged it, which needn't be the lowest way. What is added can squeeze the spectators into the rest of a small cell, which can cost more than on a wide face at this coverage. Only a metal atom that is added, bare or in a complex, may bond to spectators, and not if one of its ligands is their like. Any other bond to one counts as another species, and so as another step. Whether such a layer would form, or last at a process's temperature, isn't tested here. Each reactant and product is at its lowest found, in a cell of its own with the whole layer. But MoCp(CO)2(NO)* was sought by landing the free molecule, so a lower form may lie behind a barrier. A path may pass through such a form, and the values still count from the given one.", "the_layer_alone_in_rev-vdW-DF2": {"copies_by_their_bonds": {"O to 3 Mo": 16, "O to 4 Mo": 4}}, "search": "The learned potential PET-MAD began 32 scans, tried tops in 96 further arrangements of the spectators, and refined the lowest. DFT tried 2 of its lowest paths, and a lower one may exist. Moves between sites, of the spectators too, are taken to be faster than the step.", "known_errors": ["Against 15 barriers of small molecules on Ru, Rh, Ir and NiAl, derived from measurements (three are those of functionals that match molecular beams, one of them RPBE), the mean absolute error was 0.41 eV (46% of the mean size) in rev-vdW-DF2, 0.50 (55%) in r²SCAN+rVV10, 0.35 (39%) in optB88-vdW and 0.16 (18%) in RPBE. On average rev-vdW-DF2 put the 7 from the gas 0.56 eV (77%) too low, the 5 splittings on the surface 0.29 eV (31%) too low and the 3 recombinations 0.28 eV (22%) too high. In rev-vdW-DF2, 29 differences between them of over 0.2 eV (0.87 on average) were 58% off, and 86% had the right sign. So rev-vdW-DF2 missed our pass mark (0.2 eV and 25%, with differences under 50% off and 85% right in sign). RPBE met it. Trends between faces are barely tested. No measured case had a halogen, a precursor or a large ligand, or was on Mo or a silicide.", "In all 26 whole reactions that were checked against tabulated enthalpies (of metal halides, carbonyls and RuO₄), all four methods put the way from the gaseous precursor to the film too far uphill, by a mean 1.6 to 1.9 eV a molecule (47% to 57% of the mean size). Their spread doesn't show this error, and how it's shared among the steps is unknown.", "That check is of clean faces. Among spectators only two values were checked, water's binding among O on Ru and CO's barrier to burning among O on Rh (with 0.44 of a layer, against the measured 0.5), and the mean absolute error was 0.18 eV (20% of the mean size) in rev-vdW-DF2, 0.33 (37%) in r²SCAN+rVV10, 0.18 (21%) in optB88-vdW and 0.27 (30%) in RPBE. These are too few for a pass.", "A lower arrangement may exist. A fragment that is no step's reactant has seldom had such a start.", "Of 161 random states and tops on covered faces, a search twice as long from another seed found one lower by over 0.1 eV for 29 (18%), by 1.12 eV at most, and only a higher one for 25. It found one for 1 of the 2 that had none.", "In 14 random cases with no spin in the narrower cells, VASP's r²SCAN+rVV10 gave the saddles' heights over their two ends within 0.008 eV of this program's on average (1.0% of their mean size), and 0.04 eV at worst."], "outcome": "The top is a saddle that was converged on DFT's forces, with a negative curvature along its mode. DFT relaxations from its two sides gave the structures before and after it. Those could stop at 0.05 eV/Å, so either may be a shelf and no true minimum.", "top_above_the_reactants_eV": {"covered": {"rev-vdW-DF2": 3.38, "r²SCAN+rVV10": 3.57, "optB88-vdW": 3.24, "RPBE": 3.51, "range": "0.33 eV, 10% of their mean size (0.33 eV without RPBE)"}}, "top_above_the_free_molecule_eV": {"covered": {"rev-vdW-DF2": 0.36, "r²SCAN+rVV10": -0.01, "optB88-vdW": 0.24, "RPBE": 3.42, "range": "3.43 eV, 340% of their mean size (0.37 eV without RPBE)", "signs": "too near zero to tell"}}, "entrance": "PET-MAD pressed the molecule through the layer onto the slab and lifted it off in several ways, and DFT relaxed only the highest point of the lowest one or two, with the height of its centre held and springs that keep its bonds from stretching far, which can raise it. A point whose layer then moved by over 0.8 Å is passed over, so the easiest way in may be lower. It lay 3.3 Å from the slab, and at -0.59 eV against the free molecule in rev-vdW-DF2. So no clear barrier over the gas was seen, but the potential may hide one further in.", "rates": {"about": "By transition-state theory, at kT/h over the highest in free energy of the top and the two sides, with no tunnelling, diffusion or count of equivalent paths. Where two fragments meet, a constant is per site, and is to be multiplied by both coverages. The adsorbate's atoms vibrate harmonically on a rigid slab, with imaginary modes and those under 50 cm⁻¹ raised to that, which understates the entropy of what is loosely bound. They leave out the layer's own vibrations and the entropy of its arrangements. The products apart have no energy here, so no rise to them is counted.", "°C": [200, 300, 400], "forward": {"rev-vdW-DF2_zero_point_change_to_the_top_eV": -0.05, "rev-vdW-DF2_prefactor_over_the_top_at_300_°C_per_s": "1.1e+13", "log10_rate_constant_per_s": {"rev-vdW-DF2": [-22.5, -16.3, -11.9], "r²SCAN+rVV10": [-24.5, -17.9, -13.2], "optB88-vdW": [-21.0, -15.0, -10.8], "RPBE": [-23.9, -17.4, -12.8], "range": [3.5, 2.9, 2.4], "range_without_RPBE": [3.5, 2.9, 2.4]}}, "from_the_gas": {"about": "Of an ideal gas that is trapped at every collision, and then either leaves or takes this step, on 15 sites a nm². It assumes a free way to where the path begins, which may be a ready hole in the layer, so the real chance may be orders of magnitude lower.", "collisions_per_site_and_s_at_10_Pa": [5100.0, 4700.0, 4300.0], "log10_chance_per_collision_if_the_way_in_is_free": {"rev-vdW-DF2": [-11.4, -10.6, -10.1], "r²SCAN+rVV10": [-7.4, -7.4, -7.3], "optB88-vdW": [-10.1, -9.6, -9.2], "RPBE": [-44.0, -37.6, -33.0], "range": [36.6, 30.2, 25.7], "range_without_RPBE": [4.0, 3.2, 2.8]}}}, "in_rev-vdW-DF2": {"apart": {"MoCp(CO)2(NO)*": "Mo to 3 Mo; C to 2 Mo; O to 1 Mo; N to 2 Mo; O to 2 Mo", "(Cp)*": "C to 1 Mo (×5)"}, "along_the_path": {"before": {"eV_against_the_top_on_the_structures_mesh": -3.43, "parting_Mo1–C6_Å": 2.32, "bonded": "Mo to 3 Mo; N to 2 Mo; O to 2 Mo"}, "top": {"eV_against_the_top_on_the_structures_mesh": 0.0, "parting_Mo1–C6_Å": 3.46, "bonded": "Mo to 4 Mo; C to 1 Mo (×2); N to 2 Mo; O to 2 Mo"}, "after": {"eV_against_the_top_on_the_structures_mesh": -0.1, "parting_Mo1–C6_Å": 3.77, "bonded": "Mo to 3 Mo; C to 1 Mo (×2); N to 2 Mo; O to 2 Mo; Mo to a spectator's O"}}, "at_the_top": {"bonds_to_the_slab_Å": {"Mo1–Mo(s)": [2.57, 2.83, 3.18, 3.33], "C6–Mo(s)": [2.57], "C8–Mo(s)": [2.57], "N16–Mo(s)": [2.01, 2.05], "O17–Mo(s)": [2.1, 2.16]}, "own_bonds_Å": {"C2–C4": 1.4, "C4–C6": 1.42, "C6–C8": 1.46, "C2–C10": 1.41, "C8–C10": 1.42, "Mo1–C12": 1.99, "C12–O13": 1.16, "Mo1–C14": 1.96, "C14–O15": 1.17, "Mo1–N16": 2.19, "N16–O17": 1.44}, "bader_charge_e": -1.23, "bader_charges_e": {"Mo1": 0.94, "C2": -0.0, "C4": -0.02, "C6": -0.18, "C8": -0.2, "C10": -0.03, "C12": 0.8, "O13": -1.06, "C14": 0.67, "O15": -1.08, "N16": -0.74, "O17": -0.67}, "work_function_eV": {"the_layer_alone": 6.07, "with_it": 5.73}, "wavenumbers_cm-1": "64i 64 76 100 104 108 118 124 147 165 175 180 216 347 373 387 392 418 433 469 500 540 546 555 577 623 708 750 756 800 812 835 856 912 996 1018 1067 1072 1118 1244 1314 1334 1417 1434 1876 1959 3092 3103 3115 3132 3153", "to_the_nearest_spectators_Å": ["H9–O(l) 2.07", "H7–O(l) 2.43", "C8–O(l) 2.62"]}}, "notes": ["On the clean face, the reactants are still whole on both sides of the saddle, so it only changes how they're bound."], "doubts": ["Some of these results are doubtful; see the notes after them."], "notes_on_the_results": {"doubts": ["In rev-vdW-DF2 2 of 4 starts of MoCp(CO)2(NO)* on the clean face didn't stay as they were. The lowest of those became MoCpN(CO)2* + O*, 3.82 eV below the given state, which may be short-lived.", "On PET-MAD 39 of 112 starts of MoCp(CO)2(NO)* on the clean face broke up, so it may split as it lands. Its state is only the lowest that stayed whole."]}, "run_times": ["a search for a fragment's layers with the learned potential PET-MAD (137 atoms): 3,365 s on 16 vCPUs (AMD EPYC).", "anneals by molecular dynamics, and relaxations with a learned potential, and not DFT (120 atoms): 127 s on one shared H100.", "relaxations with a learned potential, and not DFT (120 atoms): 2 s on one shared H100.", "rev-vdW-DF2 relaxation of a slab in our DFT code, 5 runs (120 atoms): 97 to 197 s each on 16 vCPUs (AMD EPYC, Intel Xeon).", "rev-vdW-DF2 single point on a slab in our DFT code, with a search for lower electronic states, 3 runs (120 atoms): 42 to 709 s each on 16 vCPUs (AMD EPYC).", "a search for a fragment's poses with the learned potential PET-MAD (117 atoms): 1,291 s on 16 vCPUs (AMD EPYC).", "a search for a step's saddles with the learned potential PET-MAD, 2 runs (117 to 137 atoms): 3,010 to 3,198 s each on 16 vCPUs (AMD EPYC).", "a search for a fragment's poses among spectators with the learned potential PET-MAD (137 atoms): 1,540 s on 16 vCPUs (Intel Xeon).", "rev-vdW-DF2 search for a saddle and its ends in our DFT code, with the learned potential PET-MAD choosing the steps (137 atoms): 4,946 s on 16 vCPUs (AMD EPYC).", "r²SCAN+rVV10 single point on a slab in our DFT code, with a search for lower electronic states, 2 runs (120 to 137 atoms): 326 to 369 s each on 16 vCPUs (AMD EPYC).", "optB88-vdW single point on a slab in our DFT code, with a search for lower electronic states, 2 runs (120 to 137 atoms): 104 to 169 s each on 16 vCPUs (AMD EPYC).", "RPBE single point on a slab in our DFT code, with a search for lower electronic states, 2 runs (120 to 137 atoms): 114 to 117 s each on 16 vCPUs (AMD EPYC).", "a run of our DFT code that needed more memory (137 atoms): 377 s on 16 vCPUs (AMD EPYC).", "rev-vdW-DF2 single point on a slab in our DFT code, with a search for lower electronic states (137 atoms): 866 s on 32 vCPUs (Intel Xeon).", "rev-vdW-DF2 force constants of an adsorbate by finite differences in our DFT code, 3 runs (137 atoms): 1,573 to 2,841 s each on 16 vCPUs (AMD EPYC, Intel Xeon)."]}